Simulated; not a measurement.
{"formula": "Ca2Os2O7", "space_group": "Fd-3m", "property": "magnetic ground state among collinear orders", "method": {"name": "r²SCAN", "program": "dft", "known_error": "On insulators without a U in our tests, it told rightly whether a magnet has a net moment or is an antiferromagnet in 124 of 135, missed measured ordered moments by 0.4 μB on average, and gave an order to 9 of 22 that really have none. Its competing phases and elements may have used any of our builds. Put on one zero, their energies agreed within 0.13 meV per atom in nine of ten, but about one magnetic run in fifty ended in another state."}, "notes": ["The moments are spins alone, and a site's is that within a sphere whose radius is about 0.4 of its atom's shortest bond. That holds only a third to three quarters of a 4d or 5d ion's spin.", "A label such as O2 counts that element's sites, in the structure's order.", "The values with spin–orbit coupling rest on a further run, with no atom moved and the spins started along c. All the others leave it out.", "With spin–orbit coupling a gap in r²SCAN is usually too narrow, so it needn't be nearer the real one than the gap without.", "The magnetic orders were compared without spin–orbit coupling, which is strong on Os, and can change which is lowest."], "caution": "Some of these results are doubtful; see the notes after them.", "structure": {"origin_choice": 2, "cell": {"a": 10.245}, "sites": [["Ca", "16c", 0, 0, 0], ["Os", "16d", 0.5, 0.5, 0.5], ["O", "8a", 0.125, 0.125, 0.125], ["O", "48f", 0.4315, 0.125, 0.125]], "relaxed_in": "r²SCAN", "starting_structure": "a calculated one from the Alexandria database"}, "values": {"magnetic_order": "antiferromagnetic", "kind_of_order_is_decided_in_this_method": true, "net_moment_μB_per_formula_unit": 0.0, "site_moments_μB": {"Os": [1.09, -1.09], "O2": [0.14, -0.14, 0.0]}, "with_spin_orbit": {"sizes_of_spin_moments_μB": {"Os": 1.04}}, "without_it_on_the_same_k_points": {"sizes_of_spin_moments_μB": {"Os": 1.09}}, "list_of_orders": [{"order": "the ground state's order (spins opposed in 2/3 of the Os–Os pairs at 3.61 Å and 1/3 at 6.26 Å)", "energy_meV_per_magnetic_atom": -180}, {"order": "spins opposed in 2/3 of the Os–Os pairs at 3.61 Å and 2/3 at 6.26 Å", "energy_meV_per_magnetic_atom": -160}, {"order": "spins opposed in half of the Os–Os pairs at 3.61 Å and half at 6.26 Å", "energy_meV_per_magnetic_atom": -113}, {"order": "spins opposed in 1/3 of the Os–Os pairs at 3.61 Å and 2/3 at 6.26 Å", "energy_meV_per_magnetic_atom": -62}, {"order": "parallel spins (0.7 μB on Os)", "energy_meV_per_magnetic_atom": 0}]}, "ground_state": {"method": "r²SCAN", "program": "dft", "energy_above_hull_meV_per_atom": 8}, "notes_on_the_results": {"notes": ["By their coarse meshes of k-points, the list's energies can be several meV off.", "The crystal lies 8 meV per atom above another structure of this formula, one from the Materials Project in space group Ima2.", "Spins are opposed in 2/3 of the Os–Os pairs at 3.62 Å.", "This is the lowest state found from eight collinear starts. The list's distances and energies, per Os, are from rougher runs with fewer k-points, on the structure relaxed from parallel spins. With the two compared states relaxed and with the full k-points, this state lies 222 meV per Os below parallel spins. The list leaves out the state without moments, which lies at +28. In the list, the states at −160, −113, −62 and 0 are metals.", "In its magnetic order, a distortion shifts atoms by up to 0.07 Å, which is averaged out in the structure that is given. Before that averaging, Os has 6 O (2 at 1.92, 2 at 1.94 and 2 at 1.97 Å).", "The ground state's band edges weren't searched for again with spin–orbit coupling, so its gap with that may be too wide.", "Without a U, the gap in r²SCAN of a compound with moments on an open d shell can be several times too narrow."]}}